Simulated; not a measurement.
{"formula": "Ti2Mn2Ir2GaGe", "space_group": "P-4m2", "property": "magnetic ground state among collinear orders", "method": {"name": "r²SCAN", "program": "dft", "known_error": "On metals of V to Ni other than oxides and halides in our tests, it told rightly whether a magnet has a net moment or is an antiferromagnet in 82 of 96, made strong magnets' net moments 14% too large on average, and gave moments to 13 of 22 that have no magnetic order. Its competing phases and elements may have used any of our builds. Put on one zero, their energies agreed within 0.13 meV per atom in nine of ten, but about one magnetic run in fifty ended in another state."}, "notes": ["The moments are spins alone, and a site's is that within a sphere whose radius is about 0.4 of its atom's shortest bond.", "The values with spin–orbit coupling rest on a further run, with no atom moved and the spins started along c. All the others leave it out.", "Plain r²SCAN's moments in the antiferromagnetic metals that we tested were about right where the measured ones are large, but 1 to 2 μB too high where those are about 2 μB or less. Plain r²SCAN also gives moments, small or large, to many metals that have no magnetic order."], "caution": "Some of these results are doubtful; see the notes after them.", "values": {"magnetic_order": "antiferromagnetic", "kind_of_order_is_decided_in_this_method": true, "net_moment_μB_per_formula_unit": 0.0, "site_moments_μB": {"Mn": [3.56, -3.56], "Ir": [0.05, -0.05]}, "with_spin_orbit": {"sizes_of_spin_moments_μB": {"Mn": 3.56}}, "without_it_on_the_same_k_points": {"sizes_of_spin_moments_μB": {"Mn": 3.56}}, "list_of_orders": [{"order": "the ground state's order (spins opposed in none of the Mn–Mn pairs at 4.16 Å, all at 4.42 Å, all at 4.44 Å and none at 6.63 Å)", "energy_meV_per_magnetic_atom": -237}, {"order": "spins opposed in half of the Mn–Mn pairs at 4.16 Å, half at 4.42 Å, half at 4.44 Å and none at 6.63 Å", "energy_meV_per_magnetic_atom": -171}, {"order": "spins opposed in half of the Mn–Mn pairs at 4.16 Å, half at 4.42 Å, half at 4.44 Å and all at 6.63 Å", "energy_meV_per_magnetic_atom": -169}, {"order": "spins opposed in all of the Mn–Mn pairs at 4.16 Å, half at 4.42 Å, half at 4.44 Å and all at 6.63 Å", "energy_meV_per_magnetic_atom": -150}, {"order": "parallel spins", "energy_meV_per_magnetic_atom": 0}]}, "structure": {"cell": {"a": 4.163, "c": 6.631}, "sites": [["Ti", "1a", 0, 0, 0], ["Ti", "1c", 0.5, 0.5, 0.5], ["Mn", "2g", 0, 0.5, 0.251], ["Ir", "2g", 0, 0.5, 0.7487], ["Ga", "1b", 0.5, 0.5, 0], ["Ge", "1d", 0, 0, 0.5]], "relaxed_in": "r²SCAN", "starting_structure": "a calculated one from the Open Quantum Materials Database"}, "ground_state": {"method": "r²SCAN", "program": "dft", "energy_above_hull_meV_per_atom": 120}, "notes_on_the_results": {"notes": ["By their coarse meshes of k-points, the list's energies can be several meV off.", "Spins are parallel out to 4.16 Å, and opposed in all of the Mn–Mn pairs at 4.42 Å and in all at 4.44 Å. The spins form alternating (001) layers, 3.3 Å apart.", "This is the lowest state found from 21 collinear starts. The list's distances and energies, per Mn, are from rougher runs with fewer k-points, on one structure close to the final one. With the two compared states relaxed and with the full k-points, this state lies 231 meV per Mn below the state whose large Mn spins are parallel. The list leaves out further states, from −142 up."]}}